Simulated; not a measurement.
{"formula": "Sc3PaS6", "space_group": "P2_1/m", "property": "magnetic ground state among collinear orders", "method": {"name": "r²SCAN", "program": "dft", "known_error": "On compounds of Ce, Yb and the actinides in our tests, it told rightly whether a magnet has a net moment or is an antiferromagnet in 29 of 41, and gave moments to 30 of 43 that have no magnetic order. Its competing phases and elements may have used any of our builds. Put on one zero, their energies agreed within 0.13 meV per atom in nine of ten, but about one magnetic run in fifty ended in another state."}, "notes": ["The moments are spins alone, and a site's is that within a sphere whose radius is about 0.4 of its atom's shortest bond.", "A label such as Sc2 counts that element's sites, in the structure's order.", "The values with spin–orbit coupling rest on a further run, with no atom moved and the spins started along c. All the others leave it out.", "The polarisation is averaged over about 0.1 eV.", "Few compounds of Pa have been made, so a missing competing phase is likelier than usual.", "A partly filled 5f shell has several states in r²SCAN, and a calculation can end in one that is up to 0.1 eV per atom above the lowest, with another gap and another ranking of the magnetic orders.", "The moments on protactinium are the spins alone, without the orbital moment, which opposes the spin and is usually as large or larger. The real moments on protactinium, and their order, may be quite different, or they may vanish.", "r²SCAN can give a metal moments that are too large, or that the real one lacks, and can choose the wrong order."], "caution": "Some of these results are doubtful; see the notes after them.", "values": {"magnetic_order": "ferromagnetic", "kind_of_order_is_decided_in_this_method": false, "net_moment_μB_per_formula_unit": 1.43, "magnetisation_T": 0.082, "site_moments_μB": {"Sc2": 0.04, "Pa": 1.06}, "spin_polarisation_at_fermi_level_percent": 53, "with_spin_orbit": {"sizes_of_spin_moments_μB": {"Pa": 0.89}, "net_spin_moment_μB_per_formula_unit": 1.22}, "without_it_on_the_same_k_points": {"sizes_of_spin_moments_μB": {"Pa": 1.05}, "net_spin_moment_μB_per_formula_unit": 1.4}, "list_of_orders": [{"order": "parallel spins", "energy_meV_per_magnetic_atom": 0}, {"order": "spins opposed in none of the Pa–Pa pairs at 4.53 Å, all at 7.16 Å and none at 9.83 Å", "energy_meV_per_magnetic_atom": 2.5}, {"order": "spins opposed in none of the Pa–Pa pairs at 4.53 Å, none at 7.16 Å and all at 9.83 Å", "energy_meV_per_magnetic_atom": 2.5}, {"order": "spins opposed in none of the Pa–Pa pairs at 4.53 Å, all at 7.16 Å and all at 9.83 Å", "energy_meV_per_magnetic_atom": 7.1}]}, "structure": {"cell": {"a": 10.644, "b": 3.746, "c": 10.822, "beta": 108.96}, "sites": [["Sc", "2e", 0.0585, 0.25, 0.1619], ["Sc", "2e", 0.3404, 0.25, 0.9138], ["Sc", "2e", 0.824, 0.25, 0.5002], ["Pa", "2e", 0.449, 0.25, 0.2993], ["S", "2e", 0.0227, 0.25, 0.3852], ["S", "2e", 0.1087, 0.25, 0.9413], ["S", "2e", 0.3791, 0.25, 0.5338], ["S", "2e", 0.5811, 0.25, 0.9101], ["S", "2e", 0.6997, 0.25, 0.2521], ["S", "2e", 0.7685, 0.25, 0.7319]], "relaxed_in": "r²SCAN", "starting_structure": "a calculated one from the Alexandria database"}, "ground_state": {"method": "r²SCAN", "program": "dft", "energy_above_hull_meV_per_atom": 21}, "notes_on_the_results": {"notes": ["By their coarse meshes of k-points, the list's energies can be several meV off.", "The magnetic order is undecided, since the lowest states are too close to rank with confidence. One of them has opposed spins and no net moment, and the values are for another.", "This is the lowest state found from 11 collinear starts. The list's distances and energies, per Pa, are from rougher runs with fewer k-points, on the structure relaxed from parallel spins. With the full k-points, and relaxed only where that promised a gain, the best other state (spins opposed in none of the pairs at 4.53 Å, none at 7.16 Å and all at 9.83 Å) lies 2.2 meV per Pa higher. The list leaves out further states, from +7.5 up.", "It isn't a half-metal: the majority spin has a gap of 0.12 eV, but the Fermi level lies 0.26 eV above it. r²SCAN puts the filled 5f levels of protactinium too high and the empty ones too low, which can close a gap, and then makes its magnetic order and spin polarisation unreliable.", "Spin–orbit coupling takes the ground state's density of states at the Fermi level from 0.32 to 0.43 per eV per atom."]}}